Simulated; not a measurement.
{"formula": "Sc2NbCo2", "space_group": "Immm", "property": "orbital make-up of the electronic states", "method": {"name": "r²SCAN, with Löwdin's projections of the states", "program": "our DFT code", "known_error": "In our tests on 61 crystals, our DFT code and VASP agreed within 0.05 eV on a centre and 1 point on a share nine times in ten, but another choice of orbitals often changes a share by 10 to 60% of itself, and typically moves a centre by 0.1 eV, or by 0.3 for an early metal's d and 0.7 for a metal's p."}, "notes": ["Our DFT code projects the states on free atoms' orbitals, made orthogonal by Löwdin's method, and our own script averages over energy, so counts and shares are approximate.", "A shell's centre is the mean energy of the middle 80% of its filled states, over all its element's atoms, and its marks are the means around their 10% and 90% points. Its count includes its share of the bonds, so a formally empty shell has one too.", "Energies are from the Fermi level, and states are counted down to −12 eV, or −17 for Sc 3d and Nb 4d. A shell may have gaps between its marks, so its centre is a mean and needn't be a level. Weight in a distant band can pull a mark far out, and the centre too.", "Densities of states are of both spins, and are converged to about 5%, except beside narrow peaks and in dips. Those at the Fermi level are averaged over about 0.1 eV, so beside a steep edge they take in its tail.", "The rest of the states lies in shells that aren't named, such as most elements' outer s, or in no orbital, as between the atoms. Most metals' empty p shells aren't projected on, so their neighbours' counts and shares take in part of that weight.", "The d shell of Sc is wide enough to take in part of the neighbours' states, so its weight in the filled states and at the Fermi level can be too high.", "The remaining notes are on the crystal's structure and ground state.", "r²SCAN puts the magnetic metals Cr, Fe and Co too low in energy beside many of their compounds, so one that has been made can seem unstable, most of all where that element is among its competing phases."], "caution": "The crystal's structure or ground state is in some doubt; see the notes after the results.", "structure": {"cell": {"a": 3.828, "b": 5.221, "c": 8.44}, "sites": [["Sc", "4i", 0, 0, 0.294], ["Nb", "2b", 0, 0.5, 0.5], ["Co", "4g", 0, 0.2852, 0]], "relaxed_in": "r²SCAN", "starting_structure": "a calculated one from the Alexandria database"}, "values": {"filled_shells": {"Sc 3d": {"electrons_per_atom": 1.8, "centre_eV": -1.81, "lower_mark_eV": -3.5, "upper_mark_eV": -0.4}, "Nb 4d": {"electrons_per_atom": 4.6, "centre_eV": -2.17, "lower_mark_eV": -3.7, "upper_mark_eV": -0.4}, "Co 3d": {"electrons_per_atom": 7.9, "centre_eV": -2.12, "lower_mark_eV": -3.3, "upper_mark_eV": -0.9}}, "states_at_the_fermi_level_per_eV_per_atom": 0.69, "mean_states_per_eV_per_atom_in_ranges_from_the_fermi_level": {"−1.5 to 0 eV": 1.05, "−0.3 to 0 eV": 0.67, "0 to 0.3 eV": 0.79, "0 to 1.5 eV": 1.14}, "shares_at_the_fermi_level_percent": {"Co 3d": 33, "Sc 3d": 29, "Nb 4d": 25, "the rest": 13}, "states_at_the_fermi_level_per_eV_per_atom_of_its_element": {"Sc 3d": 0.5, "Nb 4d": 0.85, "Co 3d": 0.57}}, "ground_state": {"method": "r²SCAN", "program": "our DFT code", "energy_above_hull_meV_per_atom": 125, "magnetic_order": "antiferromagnetic", "kind_of_order_is_decided_in_this_method": false}, "notes_on_the_results": {"notes": ["Within 1.5 eV of the Fermi level the density of states, per eV and atom and averaged over about 0.1 eV, is highest (1.62) at −1.40 eV. Within 1.5 eV of the Fermi level it is lowest (0.65) at −0.10 eV.", "The remaining notes are on the crystal's structure and ground state.", "The magnetic order is undecided, since the lowest states are too close to rank with confidence. DFT often gives a metal weak moments that the real one lacks, so this one's may not be real."]}, "run_times": {"this_property": ["Our DFT code, r²SCAN single point with density of states (10 atoms, 8×8×8 k-mesh, 15×15×15 k-mesh for the density of states, spin-polarised): 82 s on 16 vCPUs (AMD EPYC)."]}}